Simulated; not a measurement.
{"formula": "GaAlP2", "space_group": "P-4m2", "property": "Raman spectrum", "method": {"name": "harmonic modes at Γ, from force constants, Born charges and Raman tensors by perturbation theory in r²SCAN, with Placzek's formula for a powder's areas at 532 nm and 300 K, off resonance", "program": "The DFT code, with our own scripts for the modes, their symmetries and their areas", "known_error": "In our tests on 40 insulators, half of 110 measured Raman lines were met within 1.4%, and nine in ten within 7%; the line of largest area was the one that is measured strongest in 8 of 10 crystals (whose spectra we took from memory), and no efficiency was set against a measured one."}, "notes": ["Strongest means of largest area. Widths aren't calculated, and a narrow line may stand taller.", "Only a few kinds of bond are examined in naming a mode's motion, so it may also stretch others.", "The remaining notes are on the crystal's structure and ground state.", "The gap in r²SCAN is typically 20 to 30% too narrow, by our tests."], "caution": "Some of these results are doubtful; see the notes after them.", "structure": {"cell": {"a": 3.867, "c": 5.464}, "sites": [["Ga", "1a", 0, 0, 0], ["Al", "1c", 0.5, 0.5, 0.5], ["P", "2g", 0, 0.5, 0.2501]], "relaxed_in": "r²SCAN", "starting_structure": "a calculated one from the Materials Project"}, "values": {"lines_allowed_by_symmetry": 6, "strongest_line_cm-1": 348, "strongest_line_percent_of_area": 49, "strongest_line_efficiency_1e-9_per_cm_per_sr": 370, "total_efficiency_1e-9_per_cm_per_sr": 760, "lines": [{"frequency_cm-1": 131, "symmetry": "E", "area_percent_of_strongest": 12, "kinetic_energy_and_motion": "P 35%, Al 32%, Ga 32%"}, {"frequency_cm-1": 300, "symmetry": "B2", "area_percent_of_strongest": 14, "kinetic_energy_and_motion": "Ga 56%, P 27%, Al 18%; stretches Ga–P"}, {"frequency_cm-1": 348, "symmetry": "E", "area_percent_of_strongest": 100, "kinetic_energy_and_motion": "P 77%, Ga 23%; stretches Ga–P"}, {"frequency_cm-1": 365, "symmetry": "A1", "area_percent_of_strongest": 49, "kinetic_energy_and_motion": "P 100%"}, {"frequency_cm-1": 435, "symmetry": "B2", "area_percent_of_strongest": 12, "kinetic_energy_and_motion": "Al 65%, P 34%; stretches Al–P"}, {"frequency_cm-1": 438, "symmetry": "E", "area_percent_of_strongest": 18, "kinetic_energy_and_motion": "Al 51%, P 49%; stretches Al–P"}], "optical_modes_by_where_symmetry_allows_them": {"Raman": "A1", "Raman and infrared": "2B2 + 3E"}, "mean_electronic_permittivity": 8.33}, "ground_state": {"method": "r²SCAN", "program": "dft", "energy_above_hull_meV_per_atom": 4, "magnetic_order": "none"}, "notes_on_the_results": {"notes": ["With a least direct gap of only 1.98 eV in r²SCAN, the Raman strengths are rough, and in our test a gap of 1.2 eV gave ZnO the wrong strongest line. They grow fast as a gap narrows, so any error in the gap shows in them, and a laser of 2.33 eV that is near the real gap, or above it, gives other strengths, by resonance.", "Polar modes are given at their transverse frequencies, with only the Raman area that is scattered within about 15 cm⁻¹ of those. Their longitudinal and oblique waves scatter at other frequencies, up to 477 cm⁻¹, and are left out of the lines, the total and the shares.", "A separate calculation of its harmonic spectrum, by frozen waves, found no imaginary mode at its own wavevectors."]}, "run_times": {"this_property": ["r²SCAN DFPT Γ-point phonons, permittivity and Born charges with their ground state (4 atoms, 245 k-points, 700-point k-mesh for the density and further k-points of its own for the field's response): 22 s on 4 vCPUs (Intel Xeon 6975P-C).", "r²SCAN DFPT Raman tensors and χ⁽²⁾ with their ground state (4 atoms, 180 k-points, 968-point k-mesh for the density and further k-points of its own for the field's response): 50 s on 16 vCPUs (AMD EPYC).", "Together these used 15 vCPU-minutes."]}}